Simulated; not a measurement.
{"formula": "C18H10O3S3", "space_group": "P-1", "property": "refractive index and optical absorption", "method": {"name": "r²SCAN+rVV10 by independent particles, moved to HSE06's gap, without excitons, local fields, phonons or spin–orbit coupling", "program": "dft", "known_error": "In our tests on three crystals of molecules or rare-gas atoms the refractive index was 6 to 9% too high, partly because their relaxed cells are denser than the measured ones."}, "notes": ["Local fields, which are strong in a molecule or a molecular ion, would lower the index most along its bonds, and can halve the birefringence, though they hardly changed a carbonate's.", "The onsets rest on HSE06's gap, which is too narrow in such crystals, and leave out excitons, which lower a real edge and so take back much of that error, or reverse it. In our two tests, that gap lay 0.3 and 0.4 eV above the measured edge of absorption.", "Coordinates of k are in the reciprocal axes of the conventional cell."], "caution": "The crystal's structure or ground state is in some doubt; see the notes after the results.", "values": {"refractive_index_at_long_wavelengths": 2.04, "electronic_permittivity": 4.24, "refractive_index_at_589_nm": 2.6, "refractive_index_at_589_nm_by_polarisation": {"at 21° from a": 1.77, "at 38° from b": 2.36, "at 23° from c": 3.66}, "birefringence_at_long_wavelengths": 0.595, "birefringence_at_589_nm": 1.893, "abbe_number": null, "onset_of_direct_absorption_at_1_per_μm_eV": 1.95, "onset_above_band_gap_eV": 0.11, "onset_of_direct_absorption_at_10_per_μm_eV": 2.12, "direct_absorption_at_589_nm_per_μm": 8.4, "efficiency_of_an_ideal_solar_cell_0.5_μm_thick_by_direct_absorption_percent": 21.1}, "structure": {"cell": {"a": 7.606, "b": 8.731, "c": 12.273, "alpha": 96.46, "beta": 96.08, "gamma": 112.85}, "sites": [["C", "2i", 0.0047, 0.1551, 0.2526], ["C", "2i", 0.1069, 0.3311, 0.4387], ["C", "2i", 0.1353, 0.3993, 0.5551], ["C", "2i", 0.1414, 0.3182, 0.2511], ["C", "2i", 0.1701, 0.645, 0.1576], ["C", "2i", 0.2072, 0.7775, 0.096], ["C", "2i", 0.201, 0.4161, 0.3588], ["C", "2i", 0.2084, 0.3627, 0.1446], ["C", "2i", 0.2218, 0.5203, 0.111], ["C", "2i", 0.2691, 0.1648, 0.8026], ["C", "2i", 0.2863, 0.752, 0.0036], ["C", "2i", 0.2868, 0.5735, 0.59], ["C", "2i", 0.3299, 0.649, 0.7012], ["C", "2i", 0.3646, 0.5811, 0.3953], ["C", "2i", 0.3922, 0.661, 0.5127], ["C", "2i", 0.4263, 0.1006, 0.3425], ["C", "2i", 0.4733, 0.8108, 0.7348], ["C", "2i", 0.4658, 0.1761, 0.453], ["H", "2i", 0.1055, 0.6396, 0.2325], ["H", "2i", 0.1728, 0.8855, 0.1158], ["H", "2i", 0.1964, 0.2051, 0.7375], ["H", "2i", 0.2505, 0.5779, 0.7602], ["H", "2i", 0.3245, 0.8335, 0.9422], ["H", "2i", 0.3156, -0.0263, 0.3165], ["H", "2i", 0.3415, 0.2692, 0.8713], ["H", "2i", 0.3753, 0.1243, 0.7708], ["H", "2i", 0.3866, 0.1111, 0.5142], ["H", "2i", 0.5107, 0.8682, 0.8216], ["O", "2i", 0.0381, 0.3195, 0.6203], ["O", "2i", 0.2412, 0.2589, 0.0828], ["O", "2i", 0.4801, 0.6446, 0.3344], ["S", "2i", 0.0517, 0.8719, 0.6164], ["S", "2i", 0.0976, 0.0025, 0.8612], ["S", "2i", 0.3136, 0.5673, 0.9901]], "relaxed_in": "r²SCAN+rVV10", "starting_structure": "a measured one from the Crystallography Open Database"}, "ground_state": {"method": "r²SCAN+rVV10", "program": "dft", "energy_above_hull_meV_per_atom": 240, "magnetic_order": "none"}, "notes_on_the_results": {"notes": ["Every transition is moved up by 0.61 eV, which makes the least direct gap 1.94 eV, as in HSE06. The band gap in HSE06 is 1.85 eV, and without phonons nothing is absorbed between the two.", "The transition across r²SCAN+rVV10's least direct gap, at the zone-boundary point k = (0, 0.5, 0), is forbidden or nearly so: its Kane energy 2|p|²/m is under 0.01 eV. The first transition at that point whose mean Kane energy is 1 eV or more lies 1.92 eV higher.", "Some polarisation reaches 1 per μm at 1.94 eV, and at 2.52 eV all of them do, a spread of 0.59 eV. The first polarisation lies at 20° from c and the last along a, 79° apart.", "Up to 9 eV, the mean ε₂, smoothed by 0.1 eV, has peaks of 2.4 at 2.2 eV, 5.9 at 3.9 eV, 3.0 at 5.9 eV and 2.2 at 6.8 eV.", "Light of 589 nm lies above the direct gap, so the index there is the real part of a complex one, which we haven't tested and which can change fast with the wavelength. The mean index doesn't rise from 656 nm to 486, where it is 2.33 and 1.95, so it has no Abbe number.", "The mean indices, the absorption, its onsets and the efficiency are from n and k averaged over the three principal polarisations, whose permittivities are the eigenvalues of the complex tensor. The electronic permittivity is the mean of those eigenvalues in the static limit, and so needn't be the mean index squared. At 589 nm the three polarisations have indices of 1.77, 2.37 and 3.66, and coefficients 4πk/λ of 0.37, 0.95 and 24 per μm. The onsets that are given for single polarisations are for linear ones, which needn't be these. Where the polarisations differ much, a real film or powder can be far from their mean, depending on its grains' size and orientation.", "Sunlight (AM1.5G) offers 18.4 mA/cm² above the band gap of 1.85 eV, of which a film 500 nm thick on a mirror, with no reflection at its front, absorbs 14.8 by direct transitions. With only the radiative loss of a perfect absorber with that gap, a film's efficiency would be 21.1%.", "The remaining notes are on the crystal's structure and ground state.", "Its volume ends 7% smaller and its cell's a ends 8% shorter than in the measured structure from which it began. The calculation leaves out thermal and zero-point expansion.", "In our tests on crystals of molecules, so narrow a gap in r²SCAN+rVV10 was typically 25 to 40% narrower than HSE06's, which may itself be too narrow."]}, "run_times": {"this_property": ["HSE06 single point with band energies (68 atoms, 12 k-points, bands at 6 k-points): 41 s on 32 vCPUs (Intel Xeon).", "r²SCAN+rVV10 single point with independent-particle optics (68 atoms, 24 k-points, 12-point k-mesh for the optics, 290 bands, k·p interpolation between the k-points): 89 s on 16 vCPUs (Intel Xeon).", "r²SCAN+rVV10 single point with independent-particle optics (68 atoms, 24 k-points, 1 k-point for the optics, 82 empty bands): 42 s on 16 vCPUs (Intel Xeon).", "Together these used 57 vCPU-minutes."]}}